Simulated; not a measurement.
{"formula": "Ba2Pd3InGa4", "space_group": "P-4m2", "property": "electric field gradients and quadrupole couplings", "method": {"name": "r²SCAN", "program": "our DFT code", "known_error": "In our tests on 74 crystals, 83 quadrupole couplings of various elements lay typically 10% from the measured ones, and within 25% four times in five, though small ones can be far off."}, "notes": ["The gradients are for atoms at rest. Vzz is the tensor's principal value of largest size. A coupling is the size of eQVzz/h, for the isotope's tabulated quadrupole moment Q (Stone, IAEA, INDC(NDS)-0833, 2021). A site's number counts its element's sites in the structure's order.", "Spin–orbit coupling is left out, which can move the gradients at and beside In. In our tests it moved some heavy elements' by next to nothing, and Bi's in Bi₂Se₃ by over half."], "caution": "Some of these results are doubtful; see the notes after them.", "values": {"sites": {"Ba": {"Vzz_1e21_V_per_m2": 1.3, "asymmetry": 0.71, "isotope": "137Ba", "quadrupole_coupling_size_MHz": 7.43, "highest_NQR_line_MHz": 4.02}, "Pd1": {"Vzz_1e21_V_per_m2": 4.79, "asymmetry": 0.0, "isotope": "105Pd", "quadrupole_coupling_size_MHz": 76.5, "highest_NQR_line_MHz": 22.9}, "Pd2": {"Vzz_1e21_V_per_m2": -4.49, "asymmetry": 0.07, "isotope": "105Pd", "quadrupole_coupling_size_MHz": 71.6, "highest_NQR_line_MHz": 21.5}, "In": {"Vzz_1e21_V_per_m2": -5.99, "asymmetry": 0.0, "isotope": "115In", "quadrupole_coupling_size_MHz": 112, "highest_NQR_line_MHz": 18.6}, "Ga1": {"Vzz_1e21_V_per_m2": 0.62, "asymmetry": 0.0, "Vzz_axis": "along c", "isotope": "69Ga", "quadrupole_coupling_size_MHz": 2.55, "highest_NQR_line_MHz": 1.28}, "Ga2": {"Vzz_1e21_V_per_m2": 0.08, "asymmetry": 0.0, "Vzz_axis": "along c", "isotope": "69Ga", "quadrupole_coupling_size_MHz": 0.343, "highest_NQR_line_MHz": 0.172}, "Ga3": {"Vzz_1e21_V_per_m2": 3.1, "asymmetry": 0.06, "Vzz_axis": "at right angles to c", "isotope": "69Ga", "quadrupole_coupling_size_MHz": 12.8, "highest_NQR_line_MHz": 6.41}}}, "structure": {"cell": {"a": 4.527, "c": 10.873}, "sites": [["Ba", "2g", 0, 0.5, 0.2563], ["Pd", "1a", 0, 0, 0], ["Pd", "2g", 0, 0.5, 0.616], ["In", "1b", 0.5, 0.5, 0], ["Ga", "1c", 0.5, 0.5, 0.5], ["Ga", "1d", 0, 0, 0.5], ["Ga", "2g", 0, 0.5, 0.8605]], "relaxed_in": "r²SCAN", "starting_structure": "a calculated one from the Alexandria database"}, "ground_state": {"method": "r²SCAN", "program": "our DFT code", "energy_above_hull_meV_per_atom": 66, "magnetic_order": "none"}, "notes_on_the_results": {"notes": ["At Ga1, a coarser mesh of k-points changes the gradient by 10%.", "At Ga2, a coarser mesh of k-points changes the gradient by 45%.", "By Löwdin's projections, Ga1's p orbital along the axis of Vzz holds 0.66 electrons, and the two across it 0.66 each on average; Ga2's p orbital along the axis of Vzz holds 0.66 electrons, and the two across it 0.66 each on average; Ga3's p orbital along the axis of Vzz holds 0.67 electrons, and the two across it 0.73 each on average. These counts move charge from anions to cations, so they compare only between sites with like neighbours, and to about 0.03 electron. In our tests an imbalance of under 0.2 electron followed the gradient poorly.", "The gradient at Pd1 and Pd2 is what is left of large parts that cancel. In our repeats of gradients over 0.3 × 10²¹ V/m² that passed our other checks, our DFT code's and VASP's sizes differed by over a quarter at 3 of 36 sites of Pd and 12 of 55 of Pt.", "At Ba, Pd1, Pd2 and In, a coarser mesh of k-points may change the gradient by up to a quarter, or by 0.04 × 10²¹ V/m² where it is small."]}, "run_times": {"this_property": ["Our DFT code, r²SCAN single point with electric field gradients (10 atoms, 1,690 k-points): 28 s on 16 vCPUs (AMD EPYC).", "Our DFT code, r²SCAN single point with electric field gradients (10 atoms, 784 k-points): 54 s on 4 vCPUs (AMD EPYC).", "Our DFT code, r²SCAN single point (10 atoms, 384 k-points): 53 s on 4 vCPUs (AMD EPYC).", "Together these used 15 vCPU-minutes."]}}